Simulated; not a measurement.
{"formula": "BaSc2S4", "space_group": "Pnma", "property": "lattice thermal conductivity", "of": {"temperature_K": 600}, "method": {"name": "the phonons' Boltzmann equation with three-phonon, four-phonon and isotope scattering, and wave-like tunnelling between branches, on forces from r²SCAN", "program": "The DFT code, phono3py 4.13 and FourPhonon 1.3, with our own scripts for the force constants", "known_error": "In our test of r²SCAN near 300 K on 44 crystals that are bonded in three dimensions, it lay typically 13% above single crystals' measured values and 50% above polycrystals', and one in ten was off by a factor of 2."}, "notes": ["The crystal is taken as perfectly ordered, and any mixing of its elements on one kind of site, as in a solid solution, would usually lower the conductivity, and greatly if their masses differ widely.", "The conductivity is a mean over directions, for the perfect lattice as it is at 0 K, whether or not that survives to this temperature.", "The force constants were fitted to the forces in 50 randomly displaced supercells, with Born charges found by perturbation theory with r²SCAN.", "The strongest bonds set the cubic forces' share, which says little of a loosely held atom.", "The carriers' medians are weighted by the heat that each mode carries, and that of the free path needn't be the product of the other two. These medians follow whichever modes still carry the heat, so more scattering can raise them.", "The carriers' speed along a direction is only its part that way, and the figures that name no direction are of the mean.", "Branches are counted from the lowest at each wavevector.", "The phonons' mesh has 195 wavevectors, and a listed mode's share of the heat is that of all its equivalent wavevectors together. The modes nearest Γ also stand for the longer waves that the mesh misses, so their shares, and those of the lowest frequencies, depend on the mesh.", "Tunnelling between branches is in the conductivity, and is left out of the shares of the heat and of the medians.", "An element's sites are numbered in the order in which the structure lists them.", "Wavevectors q are in the reciprocal axes of the conventional cell.", "The remaining notes are on the crystal's structure and ground state.", "The gap in r²SCAN is typically 20 to 30% too narrow, by our tests."], "values": {"conductivity_W_per_m_K": 1.8, "conductivity_by_axis_W_per_m_K": {"a": 1.4, "b": 2.7, "c": 1.3}, "isotopically_pure_conductivity_W_per_m_K": 1.8, "conductivity_in_100_nm_grains_W_per_m_K": 1.5, "conductivity_by_axis_within_one_100_nm_grain_W_per_m_K": {"a": 1.1, "b": 2.3, "c": 1.0}, "frequency_below_which_heat_is_carried_in_100_nm_grains_cm-1": {"50%": 64, "90%": 194}, "percent_of_heat_by_the_lowest_three_branches_in_100_nm_grains": 45, "lattice_thermal_diffusivity_mm2_per_s": 1.0, "isochoric_heat_capacity_MJ_per_m3_K": 1.77, "heat_carriers": {"median_free_path_nm": 14, "median_speed_km_per_s": 2.8, "median_lifetime_ps": 4.7, "percent_of_heat_capacity_that_carries_half_the_heat": 0.79}, "heat_carriers_along_the_best_direction": {"median_speed_km_per_s": 1.8, "median_lifetime_ps": 2.8, "percent_of_heat_capacity_that_carries_half_the_heat": 2.0}, "heat_carriers_along_the_worst_direction": {"median_speed_km_per_s": 2.4, "median_lifetime_ps": 9.2, "percent_of_heat_capacity_that_carries_half_the_heat": 0.19}, "frequency_below_which_heat_is_carried_cm-1": {"50%": 53, "90%": 178}, "percent_of_heat_by_frequency_cm-1": {"0 to 25": 7, "25 to 50": 40, "50 to 75": 18, "75 to 100": 6, "100 to 125": 6, "125 to 150": 9, "150 to 175": 3, "175 to 200": 3, "200 to 225": 2, "225 to 250": 1, "over 250": 4}, "percent_of_heat_by_branch": {"1": 20, "2": 19, "3": 15, "4": 3, "5": 5, "6": 2, "7 to 84": 36}, "modes_that_carry_the_most_heat": [{"branch": 3, "at": "q = (0, 1/13, 0)", "equivalent_wavevectors": 2, "frequency_cm-1": 39, "speed_km_per_s": 5.6, "lifetime_ps": 19, "percent_of_heat": 5.0}, {"branch": 3, "at": "q = (1/5, 0, 0)", "equivalent_wavevectors": 2, "frequency_cm-1": 32, "speed_km_per_s": 5.6, "lifetime_ps": 15, "percent_of_heat": 3.1}, {"branch": 3, "at": "q = (1/5, 1/13, 0)", "equivalent_wavevectors": 4, "frequency_cm-1": 49, "speed_km_per_s": 5.3, "lifetime_ps": 6.9, "percent_of_heat": 2.6}, {"branch": 2, "at": "q = (1/5, 1/13, 0)", "equivalent_wavevectors": 4, "frequency_cm-1": 30, "speed_km_per_s": 3.3, "lifetime_ps": 18, "percent_of_heat": 2.6}, {"branch": 2, "at": "q = (1/5, 1/13, 1/3)", "equivalent_wavevectors": 8, "frequency_cm-1": 39, "speed_km_per_s": 3.1, "lifetime_ps": 9.3, "percent_of_heat": 2.4}, {"branch": 1, "at": "q = (0, 1/13, 1/3)", "equivalent_wavevectors": 4, "frequency_cm-1": 32, "speed_km_per_s": 2.9, "lifetime_ps": 17, "percent_of_heat": 2.3}, {"branch": 1, "at": "q = (1/5, 0, 0)", "equivalent_wavevectors": 2, "frequency_cm-1": 18, "speed_km_per_s": 3.1, "lifetime_ps": 35, "percent_of_heat": 2.1}, {"branch": 1, "at": "q = (1/5, 1/13, 1/3)", "equivalent_wavevectors": 8, "frequency_cm-1": 36, "speed_km_per_s": 2.8, "lifetime_ps": 10, "percent_of_heat": 2.1}], "heat_capacity_weighted_anharmonic_linewidth_percent_of_frequency": 3.3, "cubic_forces_at_classical_thermal_displacements_percent_of_harmonic": 24, "four_phonon_percent_of_heat_carrying_phonons_scattering": 7, "tunnelling_percent_of_conductivity": 19}, "structure": {"cell": {"a": 11.963, "b": 3.841, "c": 13.92}, "sites": [["Ba", "4c", 0.2404, 0.25, 0.1651], ["Sc", "4c", 0.0626, 0.25, 0.3929], ["Sc", "4c", 0.0776, 0.25, 0.9002], ["S", "4c", 0.0794, 0.25, 0.5746], ["S", "4c", 0.295, 0.25, 0.8503], ["S", "4c", 0.3824, 0.25, 0.5221], ["S", "4c", 0.475, 0.25, 0.2836]], "relaxed_in": "r²SCAN", "starting_structure": "a calculated one from the Alexandria database"}, "ground_state": {"method": "r²SCAN", "program": "dft", "energy_above_hull_meV_per_atom": 0, "magnetic_order": "none"}, "notes_on_the_results": {"notes": ["The conductivity would be 7% higher without four-phonon scattering, and unchanged in the relaxation-time approximation.", "Our own correction for the longest sound waves, which phono3py's mesh samples poorly, gives 13% of the conductivity.", "The grains' walls are taken to scatter every phonon. The conductivity in grains includes 0.34 W/(m K) of tunnelling, which was calculated again with the walls' scattering added to the modes' widths. The values by axis within one grain include tunnelling.", "Tunnelling isn't calculated again for the mean values without four-phonon scattering and with one isotope of each element, but is held at 0.34 W/(m K).", "By the fitted force constants, the lowest optical mode at Γ is 60 cm⁻¹, moving the atoms mostly along c, with 63% of its kinetic energy on Ba, 23% on S (12% on S2) and 14% on Sc; and the lowest mode of the waves that double the cell, at q = (0, 0, 1/2), is 37 cm⁻¹, moving the atoms mostly along a, with 43% of its kinetic energy on Ba, 33% on S and 24% on Sc (12% on Sc1 and 11% on Sc2). Under 40 cm⁻¹ the fit can be off by tens of cm⁻¹, and can hide a weak instability. A mode can be low because its atoms are heavy, so these shares needn't show which atom is held most loosely.", "A separate calculation of its harmonic spectrum, by frozen waves, found no imaginary mode at its own wavevectors."]}, "run_times": {"this_property": ["Drawing of randomly displaced supercells: 2 s on 4 vCPUs (AMD EPYC).", "r²SCAN single point, 54 runs: from 18 s (112 atoms, 3 k-points) to 75 s (140 atoms, 2×2×2 k-mesh) on 16 vCPUs (AMD EPYC), summing to 29 min.", "r²SCAN DFPT permittivity and Born charges with their ground state (28 atoms, 24 k-points, further k-points of its own for the field's response): 57 s on 16 vCPUs (AMD EPYC).", "phono3py and FourPhonon, phonon Boltzmann transport with three-phonon scattering and randomly sampled four-phonon processes, after a fit of force constants to given forces (28 atoms, 195 three-phonon q-points): 9.5 min on 16 vCPUs (AMD EPYC).", "Together these used 10 vCPU-hours."]}}